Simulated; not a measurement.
{"formula": "K2LiAgSe2", "space_group": "Ibam", "property": "relaxed structure and formation energy", "method": {"name": "r²SCAN+rVV10", "program": "dft"}, "notes": ["A learned potential took the relaxation's first steps, and DFT finished it. No distortion of lower symmetry was looked for, except any that an order of spins or orbitals brings, so the crystal may be unstable against one.", "The hull is built from a list of measured and predicted phases of these elements, in the same method. Most of those were relaxed by a learned potential and then loosely by DFT, which in a few left the potential's cell as it was.", "In our tests the cohesive energies of 22 transition metals missed by 0.4 eV per atom on average, and a compound carries its elements' errors in proportion.", "The formation energy is relative to bcc K, bcc Li, fcc Ag and trigonal Se.", "Our list of phases has no other structure of this formula, so none was compared.", "r²SCAN+rVV10 puts Cu's and Ag's filled d levels too high, so such a compound's gap is typically 0.6 to 1.1 eV too narrow, and can close."], "structure": {"cell": {"a": 6.337, "b": 14.866, "c": 6.301}, "sites": [["K", "8j", 0.2381, 0.3292, 0], ["Li", "4a", 0, 0, 0.25], ["Ag", "4b", 0.5, 0, 0.25], ["Se", "8j", 0.2337, 0.1032, 0]], "relaxed_in": "r²SCAN+rVV10", "before_relaxation": {"source": "a calculated one from the Alexandria database", "space_group": "Ibam", "cell": {"a": 6.406, "b": 15.16, "c": 6.393}, "sites": [["K", "8j", 0.2389, 0.3295, 0], ["Li", "4a", 0, 0, 0.25], ["Ag", "4b", 0.5, 0, 0.25], ["Se", "8j", 0.2337, 0.1026, 0]]}}, "values": {"formation_energy_eV_per_atom": -1.104, "energy_above_hull_meV_per_atom": 5, "cohesive_energy_eV_per_atom": 3.11, "band_gap_eV": 1.83, "gap_is_direct": true, "least_direct_gap_eV": 1.83, "density_g_per_cm3": 3.93, "volume_Å3_per_atom": 24.73, "magnetic_order": "none", "dimensions_of_bonding": 3, "is_polar": false, "nearest_neighbours_Å": {"Li–Se": 2.65, "Ag–Se": 2.77, "K–Se": 3.3}, "neighbours": {"K": "5 Se at 3.30 to 3.36 Å and 2 Ag at 3.35 Å [1 more Se at 4.08 Å]", "Li": "4 Se at 2.65 Å, 2 Li at 3.15 Å and 2 Ag at 3.17 Å [LiSe₄ tetrahedron]", "Ag": "4 Se at 2.77 Å, 2 Ag at 3.15 Å, 2 Li at 3.17 Å and 4 K at 3.35 Å [AgSe₄ tetrahedron, angles 105 to 113°]", "Se": "2 Li at 2.65 Å, 2 Ag at 2.77 Å and 5 K at 3.30 to 3.36 Å"}, "shortest_distances_of_other_pairs_Å": {"K–Li": 3.42, "K–K": 3.94}, "lowest_mixture_of_other_formulas": [{"formula": "KLiSe", "space_group": "P4/nmm", "share_of_atoms": 0.5, "formation_energy_eV_per_atom": -1.415, "structure_is_from": "the Materials Project"}, {"formula": "KAgSe", "space_group": "P6_3/mmc", "share_of_atoms": 0.5, "formation_energy_eV_per_atom": -0.803, "structure_is_by_analogy": true}], "energy_above_that_mixture_meV_per_atom": 5}, "notes_on_the_results": {"notes": ["Through its 4 Se, Li shares edges with 2 Li and 2 Ag, and corners with 4 Ag. Through its 4 Se, Ag shares edges with 2 Li and 2 Ag, and corners with 4 Li. That count leaves out K.", "The KAgSe in the mixture lies 8 meV per atom below a measured form, which is in space group P4/nmm (COD 1509424).", "No moments survive from a start with parallel spins.", "The band gap is direct, at Γ."], "on_the_method": {"known_error": "On compounds with a large volume per atom in our tests, it missed measured formation enthalpies by 0.06 eV per atom and volumes by 1.7% on average. Its competing phases and elements may have used any of our builds. Put on one zero, their energies agreed within 0.13 meV per atom in nine of ten, but about one magnetic run in fifty ended in another state."}}, "run_times": {"relaxation_and_ground_state": ["The learned potential PET-MAD, first guess at the structure, which DFT may not use (12 atoms): 13 s on 4 vCPUs (Intel Xeon).", "r²SCAN+rVV10 single point, 2 runs (12 atoms): 12 s (32 k-points, spin-polarised) and 30 s (147 k-points) on 4 vCPUs.", "r²SCAN+rVV10 relaxation (12 atoms, 32 k-points, 5 steps): 16 s on 4 vCPUs (Intel Xeon).", "r²SCAN+rVV10 single point with band energies (12 atoms, 32 k-points, bands at 60 k-points): 6 s on 16 vCPUs (AMD EPYC).", "r²SCAN+rVV10 single point with band energies (12 atoms, 32 k-points, bands at 4 k-points): 20 s on 4 vCPUs (Intel Xeon).", "Together these used 7.7 vCPU-minutes."]}}